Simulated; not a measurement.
{"formula": "FeAl3", "space_group": "P4_2/mnm", "property": "self-trapping of a carrier as a small polaron", "of": {"carrier": "hole"}, "method": {"name": "r²SCAN supercell at one k-point, searched from several distortions in PBEsol, with the carrier's self-interaction avoided by taking its energy from an orbital of the distorted, neutral cell and its forces from a run with a twentieth of it", "program": "VASP 6.6.1, with our DFT code for the permittivities", "known_error": "In 34 cases in oxides and halides, of which only three were free holes, it agreed with measurement on whether a carrier traps itself."}, "notes": ["The remaining notes are on the crystal's structure and ground state.", "r²SCAN puts the magnetic metals Cr, Fe and Co too low in energy beside many of their compounds, so one that has been made can seem unstable, most of all where that element is among its competing phases.", "In an intermetallic compound, boride, carbide or silicide of a transition metal, the gap in r²SCAN can be too wide as well as too narrow."], "structure": {"cell": {"a": 6.239, "c": 6.265}, "sites": [["Fe", "4f", 0.1544, 0.1544, 0], ["Al", "4c", 0, 0.5, 0], ["Al", "8j", 0.344, 0.344, 0.2628]], "relaxed_in": "r²SCAN", "starting_structure": "a calculated one from the Alexandria database"}, "values": {"trapping_energy_eV": 0.0}, "ground_state": {"method": "r²SCAN", "program": "our DFT code", "energy_above_hull_meV_per_atom": 19, "magnetic_order": "none"}, "notes_on_the_results": {"notes": ["The supercell has 64 atoms, and its images lie 10.8 Å apart. In that cell, at one mean-value k-point, away from Γ, VASP relaxed four starting distortions with PBEsol, in which none bound the hole, and then the likeliest of them with r²SCAN. In r²SCAN, at that k-point, the undistorted cell's highest filled orbital is 86% on Fe and 14% on Al, counting only what lies within spheres about the atoms.", "No self-trapped hole was found. From the likeliest starting structure it spread too far to count as localised in both functionals, even when the forces that it exerts on the atoms were artificially increased. So the trapping energy is given as 0. A large polaron, wider than the cell, isn't ruled out.", "A starting distortion around a single atom was calculated for Fe and Al. The ions of Fe are kept low-spin, and the method hasn't been tested on them."]}, "run_times": {"this_property": ["Our DFT code, r²SCAN single point (16 atoms, 36 k-points): 6 s on 4 vCPUs (Intel Xeon Platinum 8488C).", "Our DFT code, r²SCAN DFPT Γ-point phonons, permittivity and Born charges with their ground state (16 atoms, 5×5×5 k-mesh, further k-points of its own for the field's response): 42 s on 16 vCPUs (AMD EPYC)."]}}